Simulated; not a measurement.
{"formula": "BaCeO3", "space_group": "Imma", "property": "electric field gradients and quadrupole couplings", "method": {"name": "r²SCAN", "program": "dft", "known_error": "In our tests on 74 crystals, 83 quadrupole couplings of various elements lay typically 10% from the measured ones, and within 25% four times in five, though small ones can be far off."}, "notes": ["The gradients are for atoms at rest. Vzz is the tensor's principal value of largest size. A coupling is the size of eQVzz/h, for the isotope's tabulated quadrupole moment Q (Stone, IAEA, INDC(NDS)-0833, 2021). A site's number counts its element's sites in the structure's order.", "Spin–orbit coupling is left out, which can move the gradients at and beside Ce. In our tests it moved some heavy elements' by next to nothing, and Bi's in Bi₂Se₃ by over half.", "The remaining notes are on the crystal's structure and ground state.", "The gap in r²SCAN is typically 20 to 30% too narrow, by our tests."], "values": {"sites": {"Ba": {"Vzz_1e21_V_per_m2": -8.09, "asymmetry": 0.63, "isotope": "137Ba", "quadrupole_coupling_size_MHz": 46.2, "highest_NQR_line_MHz": 24.6}, "Ce": {"Vzz_1e21_V_per_m2": -5.0, "asymmetry": 0.64}, "O1": {"Vzz_1e21_V_per_m2": 1.18, "asymmetry": 0.2, "Vzz_axis": "along a", "isotope": "17O", "quadrupole_coupling_size_MHz": 0.732, "highest_NQR_line_MHz": 0.218}, "O2": {"Vzz_1e21_V_per_m2": -1.05, "asymmetry": 0.49, "Vzz_axis": "towards a neighbouring Ce", "isotope": "17O", "quadrupole_coupling_size_MHz": 0.65, "highest_NQR_line_MHz": 0.187}}}, "structure": {"cell": {"a": 6.221, "b": 8.777, "c": 6.284}, "sites": [["Ba", "4e", 0, 0.25, 0.4902], ["Ce", "4a", 0, 0, 0], ["O", "4e", 0, 0.25, 0.9162], ["O", "8g", 0.25, 0.0472, 0.25]], "relaxed_in": "r²SCAN", "starting_structure": "a calculated one from the Materials Project"}, "ground_state": {"method": "r²SCAN", "program": "dft", "energy_above_hull_meV_per_atom": 0, "magnetic_order": "none"}, "notes_on_the_results": {"notes": ["By Löwdin's projections, O1's p orbital along the axis of Vzz holds 1.64 electrons, and the two across it 1.61 each on average; O2's p orbital along the axis of Vzz holds 1.58 electrons, and the two across it 1.64 each on average. These counts move charge from anions to cations, so they compare only between sites with like neighbours, and to about 0.03 electron. In our tests an imbalance of under 0.2 electron followed the gradient poorly."]}, "run_times": {"this_property": ["r²SCAN single point with electric field gradients (10 atoms, 6×6×6 k-mesh): 22 s on 4 vCPUs (AMD EPYC).", "r²SCAN single point (10 atoms, 6×6×6 k-mesh): 18 s on 4 vCPUs (AMD EPYC).", "Together these used 2.7 vCPU-minutes."]}}